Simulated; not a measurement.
{"formula": "CuH3IO6·H2O", "space_group": "P2_12_12_1", "property": "orbital make-up of the electronic states", "method": {"name": "r²SCAN+rVV10, with Löwdin's projections of the states", "program": "our DFT code", "known_error": "In our tests on 61 crystals, our DFT code and VASP agreed within 0.05 eV on a centre and 1 point on a share nine times in ten, but another choice of orbitals often changes a share by 10 to 60% of itself, and typically moves a centre by 0.1 eV, or by 0.3 for an early metal's d and 0.7 for a metal's p."}, "notes": ["Our DFT code projects the states on free atoms' orbitals, made orthogonal by Löwdin's method, and our own script averages over energy, so counts and shares are approximate.", "A shell's centre is the mean energy of the middle 80% of its filled states, over all its element's atoms, and its marks are the means around their 10% and 90% points. Its count includes its share of the bonds, so a formally empty shell has one too.", "What a shell has below the lowest energy that is counted, as in the 2s bands of N, O and F, is left out, so its count can be short.", "Energies are from the valence-band top, and states are counted down to −12 eV. A shell may have gaps between its marks, so its centre is a mean and needn't be a level. Weight in a distant band can pull a mark far out, and the centre too.", "The shares of the highest filled and the lowest empty state are means over any states that are degenerate with them. Those within 0.3 eV can differ, since a flatter band nearby can outweigh that state.", "The rest of the states lies in shells that aren't named, such as most elements' outer s, or in no orbital, as between the atoms. Most metals' empty p shells aren't projected on, so their neighbours' counts and shares take in part of that weight.", "These states are calculated without spin–orbit coupling, which would split I 5p.", "The remaining notes are on the crystal's structure and ground state.", "Without a U, the gap in r²SCAN+rVV10 of a compound with moments on an open d shell can be several times too narrow.", "r²SCAN+rVV10 can choose the wrong magnetic order, or give one to a crystal that really has none."], "values": {"filled_shells": {"Cu 3d": {"electrons_per_atom": 9.2, "centre_eV": -1.98, "lower_mark_eV": -4.5, "upper_mark_eV": -0.4}, "H 1s": {"electrons_per_atom": 0.3, "centre_eV": -7.44, "lower_mark_eV": -8.9, "upper_mark_eV": -4.9}, "I 5p": {"electrons_per_atom": 1.5, "centre_eV": -7.69, "lower_mark_eV": -9.0, "upper_mark_eV": -4.9}, "O 2p": {"electrons_per_atom": 4.9, "centre_eV": -4.0, "lower_mark_eV": -7.8, "upper_mark_eV": -1.6}}, "shares_within_0.3_eV_of_the_valence_band_top_percent": {"Cu 3d": 67, "O 2p": 29, "the rest": 3}, "shares_within_0.3_eV_of_the_conduction_band_bottom_percent": {"Cu 3d": 63, "O 2p": 29, "I 5p": 1, "the rest": 6}, "shares_of_the_highest_filled_state_percent": {"Cu 3d": 66, "O 2p": 31, "the rest": 3}, "shares_of_the_lowest_empty_state_percent": {"Cu 3d": 65, "O 2p": 27, "I 5p": 1, "the rest": 7}}, "structure": {"cell": {"a": 5.268, "b": 6.155, "c": 15.724}, "sites": [["Cu", "4a", 0.1558, 0.1358, 0.0627], ["H", "4a", 0.0216, 0.7174, 0.0866], ["H", "4a", 0.0619, 0.2853, 0.5029], ["H", "4a", 0.0337, 0.0449, 0.6698], ["H", "4a", 0.074, 0.0828, 0.2656], ["H", "4a", 0.1105, 0.429, 0.6649], ["I", "4a", 0.2089, 0.2032, 0.8464], ["O", "4a", 0.0009, 0.451, 0.8817], ["O", "4a", 0.0096, 0.6198, 0.329], ["O", "4a", 0.0767, 0.5342, 0.6179], ["O", "4a", 0.1115, 0.0609, 0.3279], ["O", "4a", 0.1051, 0.2262, 0.7369], ["O", "4a", 0.0813, 0.7954, 0.0362], ["O", "4a", 0.1673, 0.8055, 0.4593]], "relaxed_in": "r²SCAN+rVV10", "starting_structure": "a calculated one from the Materials Project"}, "ground_state": {"method": "r²SCAN+rVV10", "program": "our DFT code", "energy_above_hull_meV_per_atom": 27, "magnetic_order": "antiferromagnetic"}, "run_times": {"this_property": ["Our DFT code, r²SCAN+rVV10 single point with density of states (56 atoms, 60 k-points, 396-point k-mesh for the density of states, spin-polarised): 17 min on 16 vCPUs (AMD EPYC)."]}}